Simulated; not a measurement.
{"formula": "Rb4CePa3O12", "space_group": "Im-3m", "property": "orbital make-up of the electronic states", "method": {"name": "r²SCAN, with Löwdin's projections of the states", "program": "our DFT code", "known_error": "In our tests on 61 crystals, our DFT code and VASP agreed within 0.05 eV on a centre and 1 point on a share nine times in ten, but another choice of orbitals often changes a share by 10 to 60% of itself, and typically moves a centre by 0.1 eV, or by 0.3 for an early metal's d and 0.7 for a metal's p."}, "notes": ["Our DFT code projects the states on free atoms' orbitals, made orthogonal by Löwdin's method, and our own script averages over energy, so counts and shares are approximate.", "A shell's centre is the mean energy of the middle 80% of its filled states, over all its element's atoms, and its marks are the means around their 10% and 90% points. Its count includes its share of the bonds, so a formally empty shell has one too.", "What a shell has below the lowest energy that is counted, as in the 2s bands of N, O and F, is left out, so its count can be short.", "Energies are from the Fermi level, and states are counted down to −12 eV, or −17 for Rb 4p. A shell may have gaps between its marks, so its centre is a mean and needn't be a level. Weight in a distant band can pull a mark far out, and the centre too.", "In reality the 5f states of Pa are much changed by spin–orbit coupling and by correlation, which are left out, so their figures are only a rough guide.", "Densities of states are of both spins, and are converged to about 5%, except beside narrow peaks and in dips. Those at the Fermi level are averaged over about 0.1 eV, so beside a steep edge they take in its tail.", "The empty d shell of Rb isn't projected on, though those of Ca, Sr and Ba are. So the other atoms' figures take in part of that weight, and can read up to about a fifth higher than they would beside one of those three.", "The rest of the states lies in shells that aren't named, such as most elements' outer s, or in no orbital, as between the atoms. Most metals' empty p shells aren't projected on, so their neighbours' counts and shares take in part of that weight.", "The d shells of Ce and Pa are wide enough to take in part of the neighbours' states, so their weight in the filled states and at the Fermi level can be too high.", "These states are calculated without spin–orbit coupling, which would split Ce 4f and Rb 4p.", "The remaining notes are on the crystal's structure and ground state.", "Few compounds of Pa have been made, so a missing competing phase is likelier than usual.", "r²SCAN leaves the 4f electron of trivalent Ce at the Fermi level, which can make an insulator a metal. A partly filled 4f shell has several states in r²SCAN, and a calculation can end in one that is up to 0.1 eV per atom above the lowest."], "caution": "The crystal's structure or ground state is in some doubt; see the notes after the results.", "values": {"filled_shells": {"Rb 4p": {"electrons_per_atom": 5.9, "centre_eV": -8.82, "lower_mark_eV": -8.9, "upper_mark_eV": -8.6}, "Ce 5d": {"electrons_per_atom": 1.4, "centre_eV": -2.25, "lower_mark_eV": -4.2, "upper_mark_eV": -1.1}, "Ce 4f": {"electrons_per_atom": 0.9, "centre_eV": -0.98, "lower_mark_eV": -2.1, "upper_mark_eV": -0.1}, "Pa 6d": {"electrons_per_atom": 1.7, "centre_eV": -2.52, "lower_mark_eV": -4.8, "upper_mark_eV": -1.6}, "Pa 5f": {"electrons_per_atom": 1.5, "centre_eV": -1.38, "lower_mark_eV": -2.3, "upper_mark_eV": -0.3}, "O 2p": {"electrons_per_atom": 4.7, "centre_eV": -1.51, "lower_mark_eV": -2.9, "upper_mark_eV": -0.4}}, "states_at_the_fermi_level_per_eV_per_atom": 0.39, "mean_states_per_eV_per_atom_in_ranges_from_the_fermi_level": {"−1.5 to 0 eV": 1.05, "−0.3 to 0 eV": 0.92, "0 to 0.3 eV": 0.17, "0 to 1.5 eV": 0.034}, "shares_at_the_fermi_level_percent": {"O 2p": 75, "Pa 5f": 8, "Ce 4f": 5, "Pa 6d": 1, "Ce 5d": 1, "the rest": 10}, "states_at_the_fermi_level_per_eV_per_atom_of_its_element": {"Ce 5d": 0.046, "Ce 4f": 0.38, "Pa 6d": 0.026, "Pa 5f": 0.21, "O 2p": 0.49}}, "structure": {"cell": {"a": 8.773}, "sites": [["Rb", "8c", 0.25, 0.25, 0.25], ["Ce", "2a", 0, 0, 0], ["Pa", "6b", 0, 0.5, 0.5], ["O", "12d", 0.25, 0, 0.5], ["O", "12e", 0.2572, 0, 0]], "relaxed_in": "r²SCAN", "starting_structure": "a calculated one from the Alexandria database"}, "ground_state": {"method": "r²SCAN", "program": "our DFT code", "energy_above_hull_meV_per_atom": 40, "magnetic_order": "none"}, "notes_on_the_results": {"notes": ["Within 1.5 eV of the Fermi level the density of states, per eV and atom and averaged over about 0.1 eV, is highest (1.43) at the lower end of that range. Within 1.5 eV of the Fermi level it is lowest (0.000) at +1.30 eV.", "The remaining notes are on the crystal's structure and ground state.", "The ground state's Fermi level lies about 0.2 eV below a gap of about 2.1 eV, with 1 hole between them for every 20 atoms. A functional without exact exchange, or a high symmetry, can spread out a carrier that the real crystal traps.", "Spin–orbit coupling takes the ground state's density of states at the Fermi level from 0.39 to 0.21 per eV per atom."]}, "run_times": {"this_property": ["Our DFT code, r²SCAN single point with density of states (20 atoms, 6×6×6 k-mesh, 11×11×11 k-mesh for the density of states): 12 s on 16 vCPUs (AMD EPYC)."]}}